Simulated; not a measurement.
{"formula": "Na2SrThF8", "space_group": "I-4m2", "property": "relaxed structure and formation energy", "method": {"name": "r²SCAN", "program": "our DFT code", "known_error": "On oxides and halides in our tests, it missed measured formation enthalpies by 0.07 eV per atom and volumes by 1% on average. Its competing phases and elements may have used any of our builds. Put on one zero, their energies agreed within 0.13 meV per atom in nine of ten, but about one magnetic run in fifty ended in another state."}, "notes": ["A learned potential took the relaxation's first steps, and DFT finished it. No distortion of lower symmetry was looked for, except any that an order of spins or orbitals brings, so the crystal may be unstable against one.", "The values with spin–orbit coupling rest on a further run, with no atom moved. All the others leave it out. In our tests on ThN and ThTe, the coupling raised the formation energy by 0.01 eV per atom in our DFT code, but by 0.06 and 0.03 in VASP.", "The hull is built from a list of measured and predicted phases of these elements, in the same method. Most of those were relaxed by a learned potential and then loosely by DFT, which in a few left the potential's cell as it was.", "In our tests the cohesive energies of Th to Cm missed by up to 1 eV per atom.", "A label such as Na1 counts that element's sites, in the structure's order.", "The formation energy is relative to bcc Na, fcc Sr (ferromagnetic in r²SCAN, unlike the real metal; the moments lower that metal by about 8 meV per Sr atom), fcc Th and F₂ molecules.", "Our list of phases has no other structure of this formula, so none was compared.", "Thorium has no stable isotope, so this crystal is radioactive.", "The gap of a halide in r²SCAN is typically 25 to 35% too narrow, by our tests."], "structure": {"cell": {"a": 5.6, "c": 11.313}, "sites": [["Na", "2a", 0, 0, 0], ["Na", "2c", 0, 0.5, 0.25], ["Sr", "2b", 0, 0, 0.5], ["Th", "2d", 0, 0.5, 0.75], ["F", "16j", 0.2409, 0.2605, 0.6303]], "relaxed_in": "r²SCAN", "before_relaxation": {"source": "a calculated one from the Alexandria database", "space_group": "I-4m2", "cell": {"a": 5.684, "c": 11.431}, "sites": [["Na", "2a", 0, 0, 0], ["Na", "2c", 0, 0.5, 0.25], ["Sr", "2b", 0, 0, 0.5], ["Th", "2d", 0, 0.5, 0.75], ["F", "16j", 0.2379, 0.2618, 0.6308]]}}, "values": {"formation_energy_eV_per_atom": -3.928, "energy_above_hull_meV_per_atom": 9, "cohesive_energy_eV_per_atom": 5.34, "band_gap_eV": 7.61, "gap_is_direct": true, "least_direct_gap_eV": 7.61, "density_g_per_cm3": 4.85, "volume_Å3_per_atom": 14.78, "magnetic_order": "none", "formation_energy_with_spin_orbit_eV_per_atom": -3.929, "band_gap_with_spin_orbit_eV": 7.61, "least_direct_gap_with_spin_orbit_eV": 7.61, "dimensions_of_bonding": 3, "is_polar": false, "nearest_neighbours_Å": {"Th–F": 2.33, "Na–F": 2.46, "Sr–F": 2.47}, "neighbours": {"Na1": "8 F at 2.47 Å [NaF₈ cube]", "Na2": "8 F at 2.46 Å [NaF₈ cube]", "Sr": "8 F at 2.47 Å [SrF₈ cube]", "Th": "8 F at 2.33 Å [ThF₈ cube]", "F": "1 Th at 2.33 Å, 2 Na at 2.46 and 2.47 Å and 1 Sr at 2.47 Å"}, "shortest_distances_of_other_pairs_Å": {"Na–Sr": 3.96, "Na–Th": 3.96, "Na–Na": 3.98, "Sr–Th": 3.98}, "lowest_mixture_of_other_formulas": [{"formula": "Na2ThF6", "space_group": "P321", "share_of_atoms": 0.75, "formation_energy_eV_per_atom": -3.836, "structure_is_from": "the Materials Project"}, {"formula": "SrF2", "space_group": "Fm-3m", "share_of_atoms": 0.25, "formation_energy_eV_per_atom": -4.24, "structure_is_from": "the Materials Project"}], "energy_above_that_mixture_meV_per_atom": 9}, "notes_on_the_results": {"notes": ["Through its 8 F, each Na shares edges with 4 Na, 4 Sr and 4 Th. Through its 8 F, Sr shares edges with 8 Na and 4 Th. Through its 8 F, Th shares edges with 8 Na and 4 Sr.", "No moments survive from a start with parallel spins.", "The band gap is direct, at Γ."]}, "run_times": {"relaxation_and_ground_state": ["The learned potential PET-MAD, first guess at the structure, which DFT may not use (12 atoms): 14 s on 4 vCPUs (AMD EPYC).", "Our DFT code, r²SCAN single point, 3 runs (12 atoms): from 8 s (32 k-points) to 15 s (245 k-points) on 4 vCPUs (Intel Xeon), summing to 35 s.", "Our DFT code, r²SCAN relaxation (12 atoms, 75 k-points, 4 steps): 11 s on 4 vCPUs (Intel Xeon).", "Our DFT code, r²SCAN single point with band energies, 2 runs (12 atoms, 75 k-points): 9 s (bands at 3 k-points) and 13 s (bands at 38 k-points) on 4 vCPUs (Intel Xeon).", "Our DFT code, r²SCAN+SOC single point with band energies (12 atoms, 32 k-points, bands at 7 k-points): 19 s on 4 vCPUs (Intel Xeon).", "Together these used 6.7 vCPU-minutes."]}}